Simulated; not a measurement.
{"series": "Core levels of the products of the adsorption of RuO4 on metals with adsorbed O", "what_changes": "the metal, with its usual cover of O", "about": "These values are gathered from the members' own records, and the series may have further members that aren't given here. A pair of members is compared in the methods that have both. The methods disagree on it if two put it in opposite orders, each by more than any stated margin, and it's otherwise too close to tell if one is within that margin. Signs are counted likewise. A percentage is null where the mean size is within the margin. Agreement between methods doesn't show that they're right.", "quantities": [{"quantity": "Ru 3d5/2 binding energy from the Fermi level, in eV", "methods_and_checks": ["Plane-wave PAW DFT in VASP 6.6.1, as the difference of total energies with and without a core hole, corrected on a surface for the hole's periodic images. Each functional takes the same structure, which r²SCAN+rVV10 in our DFT code relaxed, mostly from a learned potential's proposal. Each element's binding energies are tied to one measured line, so the functionals' agreement on their size shows little, and it's their changes between members that test them. The runs have a frozen core, and on our test molecules r²SCAN's 2p shifts of Al, Si, P and S were on average 6 to 7% larger than all-electron PySCF's, by up to 0.6 eV, and some metals' were off by as large a share or more. A small shift whose initial- and final-state parts nearly cancel can be off by a larger one. A member with unlike atoms of an element gives the sort that its note names. Unless the quantity names an element, that atom can be of another element from one member to the next, as the one that binds comes first. Outside metals each face has its own zero, its vacuum level, so a change of binding energy between faces includes that of their potentials, and spectra wouldn't show it as it stands. Members can differ in their site and coverage, and their own records have the known errors."], "members": [{"member": "Mo(110), with half a layer of O in threefold hollows (2×1)", "note": "3d5/2 of Ru in O4Ru, bonded to 4 O, and to 2 Mo of the surface; its sort is unchecked against measurements", "r²SCAN": 281.0, "RPBE": 280.85, "PBEsol": 280.83}, {"member": "Ru(0001), with a quarter layer of O in hcp hollows (2×2)", "note": "3d5/2 of Ru in O2Ru, bonded to 2 O, and to 2 Ru of the surface; its sort is unchecked against measurements", "r²SCAN": 281.24, "RPBE": 281.02, "PBEsol": 280.99}, {"member": "W(110), with half a layer of O in threefold hollows (2×1)", "note": "3d5/2 of Ru in O2Ru, bonded to 2 O, and to 3 W of the surface; its sort is unchecked against measurements", "r²SCAN": 279.11, "RPBE": 279.12, "PBEsol": 279.13}], "agreement": {"margin": 0.1, "all methods": {"on_each_member's_sign": {"agree": 3, "disagree": 0}, "on_each_pair's_order": {"agree": 3, "disagree": 0}}, "RPBE against r²SCAN": {"on_each_member's_sign": {"agree": 3, "disagree": 0}, "on_each_pair's_order": {"agree": 3, "disagree": 0}, "mean_difference": -0.12, "mean_absolute_difference_as_percent_of_the_mean_size": 0.0, "mean_absolute_difference_in_changes_between_members_as_percent_of_their_mean_size": 10.8}, "PBEsol against r²SCAN": {"on_each_member's_sign": {"agree": 3, "disagree": 0}, "on_each_pair's_order": {"agree": 3, "disagree": 0}, "mean_difference": -0.133, "mean_absolute_difference_as_percent_of_the_mean_size": 0.1, "mean_absolute_difference_in_changes_between_members_as_percent_of_their_mean_size": 12.7}}}, {"quantity": "shift from free RuO4's Ru bonded to 4 O, in eV", "methods_and_checks": ["Plane-wave PAW DFT in VASP 6.6.1, as the difference of total energies with and without a core hole, corrected on a surface for the hole's periodic images. Each functional takes the same structure, which r²SCAN+rVV10 in our DFT code relaxed, mostly from a learned potential's proposal. Each element's binding energies are tied to one measured line, so the functionals' agreement on their size shows little, and it's their changes between members that test them. The runs have a frozen core, and on our test molecules r²SCAN's 2p shifts of Al, Si, P and S were on average 6 to 7% larger than all-electron PySCF's, by up to 0.6 eV, and some metals' were off by as large a share or more. A small shift whose initial- and final-state parts nearly cancel can be off by a larger one. A member with unlike atoms of an element gives the sort that its note names. Unless the quantity names an element, that atom can be of another element from one member to the next, as the one that binds comes first. Outside metals each face has its own zero, its vacuum level, so a change of binding energy between faces includes that of their potentials, and spectra wouldn't show it as it stands. Members can differ in their site and coverage, and their own records have the known errors."], "members": [{"member": "Mo(110), with half a layer of O in threefold hollows (2×1)", "note": "3d5/2 of Ru in O4Ru, bonded to 4 O, and to 2 Mo of the surface; counted from free RuO4's Ru bonded to 4 O; its sort is unchecked against measurements", "r²SCAN": -9.56, "RPBE": -9.13, "PBEsol": -8.86}, {"member": "Ru(0001), with a quarter layer of O in hcp hollows (2×2)", "note": "3d5/2 of Ru in O2Ru, bonded to 2 O, and to 2 Ru of the surface; counted from free RuO4's Ru bonded to 4 O; its sort is unchecked against measurements", "r²SCAN": -9.2, "RPBE": -8.84, "PBEsol": -8.56}, {"member": "W(110), with half a layer of O in threefold hollows (2×1)", "note": "3d5/2 of Ru in O2Ru, bonded to 2 O, and to 3 W of the surface; counted from free RuO4's Ru bonded to 4 O; its sort is unchecked against measurements", "r²SCAN": -11.46, "RPBE": -10.88, "PBEsol": -10.56}], "agreement": {"margin": 0.1, "all methods": {"on_each_member's_sign": {"agree": 3, "disagree": 0}, "on_each_pair's_order": {"agree": 3, "disagree": 0}}, "RPBE against r²SCAN": {"on_each_member's_sign": {"agree": 3, "disagree": 0}, "on_each_pair's_order": {"agree": 3, "disagree": 0}, "mean_difference": 0.457, "mean_absolute_difference_as_percent_of_the_mean_size": 4.5, "mean_absolute_difference_in_changes_between_members_as_percent_of_their_mean_size": 9.7}, "PBEsol against r²SCAN": {"on_each_member's_sign": {"agree": 3, "disagree": 0}, "on_each_pair's_order": {"agree": 3, "disagree": 0}, "mean_difference": 0.747, "mean_absolute_difference_as_percent_of_the_mean_size": 7.4, "mean_absolute_difference_in_changes_between_members_as_percent_of_their_mean_size": 11.5}}}, {"quantity": "O 1s binding energy from the Fermi level, in eV", "methods_and_checks": ["Plane-wave PAW DFT in VASP 6.6.1, as the difference of total energies with and without a core hole, corrected on a surface for the hole's periodic images. Each functional takes the same structure, which r²SCAN+rVV10 in our DFT code relaxed, mostly from a learned potential's proposal. Each element's binding energies are tied to one measured line, so the functionals' agreement on their size shows little, and it's their changes between members that test them. The runs have a frozen core, and on our test molecules r²SCAN's 2p shifts of Al, Si, P and S were on average 6 to 7% larger than all-electron PySCF's, by up to 0.6 eV, and some metals' were off by as large a share or more. A small shift whose initial- and final-state parts nearly cancel can be off by a larger one. A member with unlike atoms of an element gives the sort that its note names. Unless the quantity names an element, that atom can be of another element from one member to the next, as the one that binds comes first. Outside metals each face has its own zero, its vacuum level, so a change of binding energy between faces includes that of their potentials, and spectra wouldn't show it as it stands. Members can differ in their site and coverage, and their own records have the known errors."], "members": [{"member": "Mo(110), with half a layer of O in threefold hollows (2×1)", "note": "1s of O in O4Ru, bonded to Ru, and to 3 Mo of the surface; its sort is unchecked against measurements", "r²SCAN": 530.12, "RPBE": 530.24, "PBEsol": 530.47}, {"member": "Ru(0001), with a quarter layer of O in hcp hollows (2×2)", "note": "1s of O, bonded to 3 Ru of the surface; its sort is unchecked against measurements", "r²SCAN": 529.97, "RPBE": 530.1, "PBEsol": 530.33}, {"member": "W(110), with half a layer of O in threefold hollows (2×1)", "note": "1s of O, bonded to 3 W of the surface; its sort is unchecked against measurements", "r²SCAN": 530.18, "RPBE": 530.28, "PBEsol": 530.48}], "agreement": {"margin": 0.1, "all methods": {"on_each_member's_sign": {"agree": 3, "disagree": 0}, "on_each_pair's_order": {"agree": 2, "disagree": 0, "too_close_to_tell": 1}}, "RPBE against r²SCAN": {"on_each_member's_sign": {"agree": 3, "disagree": 0}, "on_each_pair's_order": {"agree": 2, "disagree": 0, "too_close_to_tell": 1}, "mean_difference": 0.117, "mean_absolute_difference_as_percent_of_the_mean_size": 0.0, "mean_absolute_difference_in_changes_between_members_as_percent_of_their_mean_size": 14.3}, "PBEsol against r²SCAN": {"on_each_member's_sign": {"agree": 3, "disagree": 0}, "on_each_pair's_order": {"agree": 2, "disagree": 0, "too_close_to_tell": 1}, "mean_difference": 0.337, "mean_absolute_difference_as_percent_of_the_mean_size": 0.1, "mean_absolute_difference_in_changes_between_members_as_percent_of_their_mean_size": 28.6}}}, {"quantity": "shift from free RuO4's O bonded to Ru, in eV", "methods_and_checks": ["Plane-wave PAW DFT in VASP 6.6.1, as the difference of total energies with and without a core hole, corrected on a surface for the hole's periodic images. Each functional takes the same structure, which r²SCAN+rVV10 in our DFT code relaxed, mostly from a learned potential's proposal. Each element's binding energies are tied to one measured line, so the functionals' agreement on their size shows little, and it's their changes between members that test them. The runs have a frozen core, and on our test molecules r²SCAN's 2p shifts of Al, Si, P and S were on average 6 to 7% larger than all-electron PySCF's, by up to 0.6 eV, and some metals' were off by as large a share or more. A small shift whose initial- and final-state parts nearly cancel can be off by a larger one. A member with unlike atoms of an element gives the sort that its note names. Unless the quantity names an element, that atom can be of another element from one member to the next, as the one that binds comes first. Outside metals each face has its own zero, its vacuum level, so a change of binding energy between faces includes that of their potentials, and spectra wouldn't show it as it stands. Members can differ in their site and coverage, and their own records have the known errors."], "members": [{"member": "Mo(110), with half a layer of O in threefold hollows (2×1)", "note": "1s of O in O4Ru, bonded to Ru, and to 3 Mo of the surface; counted from free RuO4's O bonded to Ru; its sort is unchecked against measurements", "r²SCAN": -4.1, "RPBE": -4.02, "PBEsol": -3.79}, {"member": "Ru(0001), with a quarter layer of O in hcp hollows (2×2)", "note": "1s of O, bonded to 3 Ru of the surface; counted from free RuO4's O bonded to Ru; its sort is unchecked against measurements", "r²SCAN": -4.14, "RPBE": -4.04, "PBEsol": -3.79}, {"member": "W(110), with half a layer of O in threefold hollows (2×1)", "note": "1s of O, bonded to 3 W of the surface; counted from free RuO4's O bonded to Ru; its sort is unchecked against measurements", "r²SCAN": -4.06, "RPBE": -4.0, "PBEsol": -3.79}], "agreement": {"margin": 0.1, "all methods": {"on_each_member's_sign": {"agree": 3, "disagree": 0}, "on_each_pair's_order": {"agree": 0, "disagree": 0, "too_close_to_tell": 3}}, "RPBE against r²SCAN": {"on_each_member's_sign": {"agree": 3, "disagree": 0}, "on_each_pair's_order": {"agree": 0, "disagree": 0, "too_close_to_tell": 3}, "mean_difference": 0.08, "mean_absolute_difference_as_percent_of_the_mean_size": 2.0, "mean_absolute_difference_in_changes_between_members_as_percent_of_their_mean_size": null}, "PBEsol against r²SCAN": {"on_each_member's_sign": {"agree": 3, "disagree": 0}, "on_each_pair's_order": {"agree": 0, "disagree": 0, "too_close_to_tell": 3}, "mean_difference": 0.31, "mean_absolute_difference_as_percent_of_the_mean_size": 7.6, "mean_absolute_difference_in_changes_between_members_as_percent_of_their_mean_size": null}}}, {"quantity": "shift from the substrate's own line, of a surface atom that the species has changed, in eV", "methods_and_checks": ["Plane-wave PAW DFT in VASP 6.6.1, as the difference of total energies with and without a core hole, corrected on a surface for the hole's periodic images. Each functional takes the same structure, which r²SCAN+rVV10 in our DFT code relaxed, mostly from a learned potential's proposal. Each element's binding energies are tied to one measured line, so the functionals' agreement on their size shows little, and it's their changes between members that test them. The runs have a frozen core, and on our test molecules r²SCAN's 2p shifts of Al, Si, P and S were on average 6 to 7% larger than all-electron PySCF's, by up to 0.6 eV, and some metals' were off by as large a share or more. A small shift whose initial- and final-state parts nearly cancel can be off by a larger one. A member with unlike atoms of an element gives the sort that its note names. Unless the quantity names an element, that atom can be of another element from one member to the next, as the one that binds comes first. Outside metals each face has its own zero, its vacuum level, so a change of binding energy between faces includes that of their potentials, and spectra wouldn't show it as it stands. Members can differ in their site and coverage, and their own records have the known errors."], "members": [{"member": "Mo(110), with half a layer of O in threefold hollows (2×1)", "note": "3d5/2 of surface Mo bonded to O and 10 Mo, and to O of the species; its sort is unchecked against measurements", "r²SCAN": 0.37, "RPBE": 0.29, "PBEsol": 0.28}, {"member": "Ru(0001), with a quarter layer of O in hcp hollows (2×2)", "note": "3d5/2 of surface Ru bonded to 9 Ru, and to O of the species; its sort is unchecked against measurements", "r²SCAN": -0.02, "RPBE": -0.03, "PBEsol": -0.02}, {"member": "W(110), with half a layer of O in threefold hollows (2×1)", "note": "4f7/2 of surface W bonded to O and 10 W, and to 2 O of the species; its sort is unchecked against measurements", "r²SCAN": 0.56, "RPBE": 0.52, "PBEsol": 0.5}], "agreement": {"margin": 0.1, "all methods": {"on_each_member's_sign": {"agree": 2, "disagree": 0, "too_close_to_tell": 1}, "on_each_pair's_order": {"agree": 3, "disagree": 0}}, "RPBE against r²SCAN": {"on_each_member's_sign": {"agree": 2, "disagree": 0, "too_close_to_tell": 1}, "on_each_pair's_order": {"agree": 3, "disagree": 0}, "mean_difference": -0.0433, "mean_absolute_difference_as_percent_of_the_mean_size": 13.7, "mean_absolute_difference_in_changes_between_members_as_percent_of_their_mean_size": 12.1}, "PBEsol against r²SCAN": {"on_each_member's_sign": {"agree": 2, "disagree": 0, "too_close_to_tell": 1}, "on_each_pair's_order": {"agree": 3, "disagree": 0}, "mean_difference": -0.05, "mean_absolute_difference_as_percent_of_the_mean_size": 15.8, "mean_absolute_difference_in_changes_between_members_as_percent_of_their_mean_size": 15.5}}}]}